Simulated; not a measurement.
{"material": "amorphous SiO₂/largely crystalline HfO₂ with an oxide layer of 50% Ge and 50% Ho", "family": "dipole layers between amorphous silica and largely crystalline hafnia", "design": {"dopant": "Ho", "codopant": "Ge", "share": 50}, "added_cations_1e14_per_cm2": {"Ge": 3.63, "Ho": 3.63}, "method": "Learned potentials made this structure. NEP89 quenched the two films, and PET-MAD relaxed them, and then, with every mass set to 25 u, melted the middle of the stack at 5000 K, held it at 3200 K for 4.5 ps, cooled it to 1400 K in 9 ps and then to 100 K, and relaxed it. r²SCAN in our DFT code at 500 eV (PAW, Γ point, dipole correction) then relaxed it for up to 12 steps, towards 0.12 eV/Å. Atoms tagged 0 stayed where the potentials put them, and those tagged 2 moved as one body. The undoped stacks' and crystalline oxides' values were calculated beforehand in our DFT code, with the same PAW files. A threshold shift is the vacuum step of a blank, which is the same stack with a layer of HfO₂, less this stack's. The learned potential is poor for open 4f shells, so it melted Y in place of Ho, and only the DFT relaxation tells the two apart. There Ho is trivalent, with its 4f electrons held in the core, so their levels are left out of the gap.", "check_against_measurements": "This method missed its check: for six elements, differences between mean shifts were 0.32 V off, where 0.25 was allowed and predicting no change gives 0.44. That supports a large change's direction, and not its size. The other quantities are unchecked. No measured shift was compared for Ge. No measured shift was compared for Ho.", "limits": "There is no silicon channel, gate metal or fixed charge, and the layer was put at the interface by hand. The potentials have no explicit long-range electrostatics. PET-MAD's energies favour large dipoles more than r²SCAN's do, so it probably exaggerates differences between layers. The slab's free faces can set its gap. The melt's height is fixed by an assumed volume for each oxide, which the added thickness mostly repeats.", "note": "This is one small glass. Its step scatters from glass to glass by 0.6 to 1.2 V, depending on the layer, so only the mean of many is a prediction. A state's shares are as our DFT code divides it among the atoms, and another division would give other shares.", "caution": "Some of these results are doubtful; see the notes after them.", "zero_of_the_shifts": "The blank only adds HfO₂ to HfO₂, which should shift nothing, yet its vacuum step lies 0.26 ± 0.05 V from that of the stack with no layer, for an unknown cause. So the zero of these shifts is unsure by about that much, and those from the blank were mostly more negative than the measured ones. This layer's mean shift is negative from the blank and positive from the stack with no layer, so the calculation doesn't show which way it moves a threshold.", "threshold_shift_of_all_cells_V": {"mean": -0.225, "standard_error": 0.069, "cells": 126, "mean_from_the_stack_with_no_layer": 0.033}, "r2SCAN": {"vacuum_step_hafnia_less_silica_eV": -2.089, "slab_gap_eV": 3.994, "highest_filled_state_shares": {"Si": 0.01, "O": 0.95, "Hf": 0.03, "Ho": 0.01, "Ge": 0.0}, "lowest_empty_state_shares": {"Si": 0.0, "O": 0.4, "Hf": 0.58, "Ho": 0.0, "Ge": 0.01}, "threshold_shift_V": 0.248, "largest_force_left_eV_per_angstrom": 0.12, "dopants": {"Ge": {"effective_coordination_number": 4.09, "oxygen_bond_angstrom": 1.765, "share_of_its_oxygens_on_Si": 0.18, "share_of_its_oxygens_on_Hf": 0.71}, "Ho": {"effective_coordination_number": 5.14, "oxygen_bond_angstrom": 2.235, "share_of_its_oxygens_on_Si": 0.53, "share_of_its_oxygens_on_Hf": 0.58}}, "Si_O_Si_bridges": 42, "oxygens_on_one_Si": 12, "O_O_bonds": 0}, "structure_from_the_learned_potentials": {"cell_angstrom": [10.5, 10.5, 29.0], "elements": "Si O O O O Si Si O O O Si O Si O O Si Si O Si Si O O O O O O O Si O O Si O O O O O O O Si O Si Si O O Si O Si O O O O Si O O O O Si O O O Si O O Si O O Si O O Si Si Si O O O O Hf O O Hf Hf O O O O O Hf O O O O O Hf O O O Hf O O O O O O Hf O O Hf Hf Hf O O O O O Hf O O Hf Hf Hf O O Hf O O Hf O O O O Hf Hf O O Hf O Hf O Hf Hf O Hf Hf O Ho Ho Ge Ho Ge O O Ho O O O O O O Ge O O Ge O O O O", "tags": "1111101001001000110101010100110100111100100110101001001000011110010110111121112112111211121211222122111121221212211111122222212121221122221222221111111111111111111111", "positions_angstrom": [[8.21, 1.627, 12.116], [9.827, 8.612, 10.902], [1.871, 7.887, 10.726], [1.101, 9.966, 9.418], [8.041, 2.962, 12.974], [1.683, 9.349, 5.795], [7.92, 5.751, 9.933], [3.358, 4.165, 8.391], [4.925, 0.256, 5.552], [5.59, 8.891, 9.798], [9.61, 0.079, 5.979], [5.833, 0.377, 8.019], [1.139, 2.935, 12.776], [0.012, 7.313, 8.671], [5.95, 8.423, 5.223], [5.747, 9.278, 8.289], [8.576, 3.024, 9.594], [1.976, 4.004, 13.674], [7.364, 8.308, 6.067], [3.608, 1.833, 11.471], [2.105, 6.207, 7.638], [9.923, 3.876, 9.268], [8.967, 1.576, 5.801], [0.502, 0.242, 15.047], [4.511, 8.769, 7.344], [3.49, 1.998, 9.825], [7.072, 8.589, 7.65], [4.584, 9.181, 5.75], [6.788, 1.048, 11.675], [4.494, 7.693, 11.779], [1.116, 0.447, 8.1], [2.045, 1.813, 12.065], [8.209, 4.13, 6.491], [3.106, 8.949, 5.072], [6.409, 4.683, 14.337], [2.845, 6.073, 12.539], [4.321, 3.013, 12.296], [4.325, 0.384, 11.835], [8.014, 2.541, 6.723], [8.266, 6.064, 8.392], [5.901, 8.071, 11.128], [0.682, 6.831, 7.266], [0.907, 7.991, 6.188], [8.688, 1.57, 15.31], [5.786, 0.116, 12.535], [1.533, 2.036, 8.085], [9.842, 1.058, 14.304], [8.243, 2.182, 8.295], [1.46, 5.252, 10.002], [2.145, 10.183, 7.107], [6.48, 2.259, 6.315], [0.542, 8.47, 9.894], [10.131, 0.107, 7.537], [10.202, 5.732, 6.61], [7.462, 7.118, 14.287], [7.892, 6.78, 5.898], [8.597, 5.654, 6.842], [3.987, 2.076, 7.125], [8.492, 9.428, 5.66], [6.99, 6.846, 10.789], [0.037, 4.74, 10.486], [3.729, 6.278, 9.884], [7.452, 4.18, 9.995], [5.31, 1.259, 6.756], [0.48, 10.253, 5.101], [0.277, 3.788, 11.734], [3.064, 2.584, 8.323], [8.948, 1.961, 10.726], [5.832, 0.423, 14.1], [2.675, 5.5, 8.958], [3.132, 7.014, 11.233], [6.406, 6.168, 15.032], [3.437, 7.957, 19.926], [3.837, 2.594, 19.422], [1.992, 9.292, 22.114], [9.026, 0.434, 18.312], [7.132, 9.552, 18.536], [7.474, 9.305, 16.622], [8.99, 9.292, 22.113], [3.442, 7.374, 16.116], [2.044, 6.472, 19.706], [3.742, 8.966, 23.927], [2.349, 8.63, 14.985], [2.154, 6.006, 15.321], [0.212, 0.21, 20.305], [1.987, 1.319, 21.913], [8.153, 3.62, 14.846], [0.201, 5.303, 20.262], [3.618, 5.295, 20.329], [5.491, 4.04, 22.113], [5.46, 4.684, 18.51], [8.992, 4.044, 22.116], [5.292, 6.368, 19.688], [6.864, 6.047, 16.594], [3.74, 1.273, 23.867], [0.24, 6.525, 23.878], [3.742, 10.404, 22.396], [4.013, 8.987, 17.273], [7.241, 6.524, 23.872], [1.992, 4.043, 22.112], [0.229, 8.522, 16.894], [7.239, 0.28, 20.301], [3.913, 0.118, 20.141], [5.596, 1.655, 19.788], [0.244, 3.714, 23.926], [0.537, 7.806, 19.652], [5.49, 7.819, 23.503], [0.24, 10.406, 22.398], [7.437, 4.429, 18.01], [7.24, 3.714, 23.928], [7.198, 2.834, 19.586], [0.24, 8.967, 23.926], [8.988, 1.32, 21.916], [9.309, 3.36, 18.408], [3.482, 4.119, 17.907], [1.984, 10.248, 18.547], [9.23, 5.079, 15.388], [8.97, 1.734, 19.812], [9.145, 6.679, 19.83], [8.99, 7.82, 23.504], [8.992, 6.571, 21.919], [3.742, 6.523, 23.875], [5.49, 2.568, 23.502], [5.488, 1.319, 21.917], [0.24, 1.273, 23.869], [2.042, 1.468, 19.74], [7.239, 8.965, 23.927], [8.736, 8.49, 19.154], [5.488, 6.567, 21.919], [0.363, 2.674, 20.234], [8.991, 2.568, 23.502], [1.99, 7.821, 23.507], [9.838, 8.37, 14.45], [7.269, 5.69, 20.149], [0.241, 5.158, 22.404], [5.492, 9.29, 22.111], [3.742, 5.157, 22.402], [7.242, 1.272, 23.874], [10.486, 9.507, 18.658], [7.241, 5.156, 22.401], [1.99, 6.571, 21.922], [1.991, 2.568, 23.499], [7.242, 10.406, 22.4], [3.741, 3.714, 23.927], [8.998, 7.616, 12.582], [8.842, 7.156, 16.131], [0.711, 9.038, 15.256], [6.735, 0.782, 15.972], [1.528, 5.766, 13.723], [3.94, 3.646, 16.136], [7.098, 3.127, 16.541], [4.209, 4.246, 14.052], [9.091, 0.491, 12.96], [0.087, 2.42, 13.869], [0.092, 6.26, 13.031], [1.694, 2.698, 18.149], [1.529, 5.105, 18.22], [5.956, 8.105, 19.095], [0.427, 3.865, 18.866], [3.552, 6.329, 17.91], [8.951, 5.896, 18.067], [3.542, 9.357, 18.883], [5.859, 0.663, 18.079], [9.317, 5.818, 10.818], [6.504, 9.097, 12.226], [4.84, 6.613, 14.933]]}, "structure_after_r2SCAN": {"cell_angstrom": [10.5, 10.5, 29.0], "elements": "Si O O O O Si Si O O O Si O Si O O Si Si O Si Si O O O O O O O Si O O Si O O O O O O O Si O Si Si O O Si O Si O O O O Si O O O O Si O O O Si O O Si O O Si O O Si Si Si O O O O Hf O O Hf Hf O O O O O Hf O O O O O Hf O O O Hf O O O O O O Hf O O Hf Hf Hf O O O O O Hf O O Hf Hf Hf O O Hf O O Hf O O O O Hf Hf O O Hf O Hf O Hf Hf O Hf Hf O Ho Ho Ge Ho Ge O O Ho O O O O O O Ge O O Ge O O O O", "tags": "1111101001001000110101010100110100111100100110101001001000011110010110111121112112111211121211222122111121221212211111122222212121221122221222221111111111111111111111", "positions_angstrom": [[8.308, 1.546, 12.048], [9.835, 8.589, 10.891], [1.892, 7.891, 10.728], [1.107, 9.96, 9.414], [8.168, 2.887, 12.903], [1.683, 9.349, 5.795], [7.933, 5.714, 9.924], [3.358, 4.165, 8.391], [4.925, 0.256, 5.552], [5.602, 8.875, 9.795], [9.61, 0.079, 5.979], [5.833, 0.377, 8.019], [1.212, 2.864, 12.735], [0.012, 7.313, 8.671], [5.95, 8.423, 5.223], [5.747, 9.278, 8.289], [8.618, 3.001, 9.586], [2.046, 3.95, 13.611], [7.364, 8.308, 6.067], [3.676, 1.789, 11.435], [2.105, 6.207, 7.638], [9.95, 3.873, 9.257], [8.967, 1.576, 5.801], [0.557, 0.13, 14.982], [4.511, 8.769, 7.344], [3.516, 1.98, 9.803], [7.072, 8.589, 7.65], [4.584, 9.181, 5.75], [6.868, 0.993, 11.632], [4.526, 7.683, 11.768], [1.116, 0.447, 8.1], [2.129, 1.742, 12.051], [8.209, 4.13, 6.491], [3.106, 8.949, 5.072], [6.473, 4.576, 14.255], [2.903, 6.04, 12.501], [4.403, 2.97, 12.243], [4.4, 0.346, 11.789], [8.014, 2.541, 6.723], [8.266, 6.064, 8.392], [5.936, 8.047, 11.113], [0.682, 6.831, 7.266], [0.907, 7.991, 6.188], [8.762, 1.478, 15.24], [5.856, 0.078, 12.494], [1.533, 2.036, 8.085], [9.924, 0.98, 14.242], [8.243, 2.182, 8.295], [1.474, 5.262, 10.018], [2.145, 10.183, 7.107], [6.48, 2.259, 6.315], [0.555, 8.465, 9.888], [10.131, 0.107, 7.537], [10.202, 5.732, 6.61], [7.537, 7.016, 14.204], [7.892, 6.78, 5.898], [8.597, 5.654, 6.842], [3.987, 2.076, 7.125], [8.492, 9.428, 5.66], [7.007, 6.807, 10.78], [0.065, 4.71, 10.498], [3.743, 6.289, 9.86], [7.486, 4.141, 10.008], [5.31, 1.259, 6.756], [0.48, 10.253, 5.101], [0.334, 3.687, 11.683], [3.064, 2.584, 8.323], [9.033, 1.891, 10.659], [5.9, 0.39, 14.059], [2.675, 5.5, 8.958], [3.161, 7.019, 11.214], [6.472, 6.066, 14.935], [3.492, 7.827, 19.827], [3.9, 2.465, 19.308], [2.047, 9.165, 21.996], [9.081, 0.32, 18.195], [7.184, 9.421, 18.428], [7.546, 9.178, 16.523], [9.046, 9.165, 21.994], [3.526, 7.277, 16.01], [2.097, 6.349, 19.593], [3.797, 8.838, 23.809], [2.437, 8.566, 14.918], [2.176, 5.962, 15.263], [0.26, 0.094, 20.19], [2.043, 1.192, 21.794], [8.221, 3.533, 14.77], [0.258, 5.171, 20.146], [3.673, 5.17, 20.211], [5.546, 3.913, 21.994], [5.507, 4.564, 18.397], [9.047, 3.916, 21.998], [5.338, 6.252, 19.572], [6.914, 5.95, 16.499], [3.796, 1.146, 23.749], [0.295, 6.398, 23.759], [3.798, 10.277, 22.278], [4.083, 8.877, 17.171], [7.296, 6.396, 23.754], [2.047, 3.916, 21.993], [0.281, 8.41, 16.8], [7.297, 0.16, 20.187], [3.991, -0.009, 20.033], [5.663, 1.539, 19.673], [0.299, 3.587, 23.808], [0.585, 7.672, 19.536], [5.546, 7.692, 23.384], [0.295, 10.279, 22.279], [7.49, 4.322, 17.908], [7.295, 3.587, 23.81], [7.256, 2.72, 19.488], [0.295, 8.84, 23.808], [9.044, 1.193, 21.798], [9.364, 3.249, 18.298], [3.533, 4.008, 17.786], [2.048, 10.101, 18.467], [9.295, 4.989, 15.308], [9.031, 1.612, 19.693], [9.205, 6.56, 19.715], [9.046, 7.693, 23.385], [9.047, 6.444, 21.8], [3.798, 6.396, 23.756], [5.546, 2.441, 23.384], [5.544, 1.192, 21.798], [0.296, 1.146, 23.751], [2.108, 1.349, 19.616], [7.294, 8.838, 23.809], [8.784, 8.384, 19.086], [5.544, 6.44, 21.801], [0.43, 2.547, 20.118], [9.046, 2.441, 23.384], [2.045, 7.694, 23.388], [9.943, 8.214, 14.36], [7.323, 5.572, 20.031], [0.297, 5.031, 22.285], [5.547, 9.163, 21.992], [3.797, 5.03, 22.283], [7.297, 1.145, 23.755], [10.532, 9.379, 18.566], [7.297, 5.028, 22.283], [2.045, 6.444, 21.804], [2.046, 2.441, 23.38], [7.298, 10.279, 22.281], [3.796, 3.587, 23.808], [9.061, 7.505, 12.519], [8.898, 7.054, 16.04], [0.788, 8.931, 15.172], [6.841, 0.676, 15.904], [1.578, 5.698, 13.658], [3.992, 3.6, 16.008], [7.16, 3.011, 16.461], [4.268, 4.223, 13.943], [9.194, 0.421, 12.889], [0.187, 2.341, 13.85], [0.155, 6.132, 12.899], [1.756, 2.566, 18.03], [1.588, 4.982, 18.104], [5.982, 8.004, 18.995], [0.49, 3.736, 18.742], [3.601, 6.22, 17.802], [9.005, 5.802, 17.956], [3.622, 9.228, 18.786], [5.937, 0.549, 17.968], [9.328, 5.779, 10.815], [6.553, 9.06, 12.209], [4.908, 6.509, 14.808]]}, "notes_on_the_results": {"known_limit": "Where our DFT code holds a lanthanide's 4f shell in the core, it uses pslibrary's PAW files with an added f projector. That projector was set by agreement with VASP, so a repeat in VASP isn't wholly independent. "}, "run_times": ["melt and quench of 2 cells with the learned potential PET-MAD, 64 runs (166 atoms): 2,345 to 5,804 s each on 4 vCPUs (AMD EPYC, Intel Xeon).", "r²SCAN relaxation in our DFT code, 127 runs (166 atoms): 104 to 1,293 s each on 16 vCPUs (AMD EPYC, Intel Xeon).", "HSE06 single point in our DFT code, 4 runs (166 atoms): 643 to 992 s each on 16 vCPUs (AMD EPYC)."]}